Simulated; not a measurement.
{"property": "formation energy and charge levels of a defect in a 2D semiconductor or insulator", "host": "monolayer WSe₂ (2H)", "formula": "WSe2", "defect": "Nb on a site of W beside N on a site of Se", "symbol": "Nb_W–N_Se", "series": ["Atoms on a site of W, beside N on a site of Se, in monolayer WSe₂, with what is put in changing", "Monolayers with Nb on the site of a cation beside N on the site of an anion, with the host changing"], "method": "Plane-wave PAW DFT in our DFT code, on a free-standing monolayer that repeats only in its plane, with no symmetry and no vibrations. r²SCAN+rVV10 made 62 rough relaxations in a cell of 48 sites at one k-point, from different sites, remade bonds, random moves and net spins, and from the lowest neutral shapes among 120 relaxations in the learned potential PET-MAD and in another. r²SCAN+rVV10 relaxed the lowest few at each charge in the main cell of 108 sites at Γ, and HSE06, which has no dispersion here, relaxed the lowest few of those, and each charge's shape at the next. r²SCAN+rVV10 also tried HSE06's lowest. rev-vdW-DF2 relaxed only r²SCAN+rVV10's lowest, or failing that HSE06's. Each of these three functionals has its own lattice, which is held. Forces were brought under 0.025 eV/Å. The charges from −2 to +2 were tried. The screened hybrid is a single point on HSE06's structure. It is r²SCAN with a share of exact exchange that follows the sheet's calculated screening, from 6% at short range to 100% at long range. Spin–orbit coupling is only in the values that name it, which are single points with any moment along the normal. Each listed charge's lowest state in the main cell was tested by our DFT code's search for lower electronic states. A charged cell is corrected to a lone defect by our own form of the dielectric-slab correction (after Komsa and others, Phys. Rev. X 4, 031044), with r²SCAN+rVV10's static polarisabilities and the far atoms' potentials.", "lab_check_and_known_error": "This kind missed its lab check for levels, sites and ionisation energies, and passed it for the type of doping. The levels were measured by tunnelling in Mo and W dichalcogenides on substrates, while these sheets are free, and are themselves uncertain by 0.1 to 0.35 eV. With spin–orbit shifts added, HSE06's one-electron levels missed 21 measured depths by 0.30 eV on average (14% of the gap, against a mark of 10%), mostly by being shallower, and ordered 87% of clearly different pairs rightly. Its charge transition levels missed 12 by 0.29 eV (15%), the screened hybrid's by 0.27 (14%), and both ordered only 55% rightly. HSE06 had the measured type of doping in 24 of 26 cases, and the site, shape or spin in 10 of 14, some of them measured on thicker crystals, and two hosts' ionisation energies missed by 3% on average. Before doubtful measurements were set aside those were 25 of 29, 10 of 15 and, for three hosts, 6%. No formation energy was checked against a measurement. In r²SCAN+rVV10, and mostly in Mo and W dichalcogenides, a cell about twice as large moved formation energies and levels by 0.02 eV on average (under 1% of the mean energy or gap), though a shallow carrier's can move by 0.2. In that functional VASP repeated 49 formation energies to 0.02 eV on average (0.7% of their mean size), and 99 levels to under 0.01 eV (0.3% of the gap). In 59 cases from across this kind, a search with three times the starts found an HSE06 state that was over 0.1 eV lower (4% of a typical gap) at 10 of 195 charges, by up to 0.85 eV, though at none in a Mo or W dichalcogenide.", "definitions": "A defect counts as named while its guests stay near their sites and no other atom leaves its own by most of a bond. Other defects of the same atoms, such as swaps, weren't searched in full. Charge transition levels are thermodynamic, between the lowest shapes and spins found at each charge, and include the weakly screened energy of charging a sheet in vacuum. Of the band gaps, only the screened hybrid's and G₀W₀'s have that energy too, so a level just beyond another method's edge (a negative depth) can be inside a free sheet's gap. The screened hybrid's depths can be a few tenths of an eV too large, as its gap is mostly wider than G₀W₀'s and lacks spin–orbit coupling. A substrate or a dielectric would narrow the gap, and make donors and acceptors shallower. A carrier spreads over the cell if its mean weight on the outer half of the atoms is over 60% of that on all. A charge that is only such a carrier isn't counted, and a method that doesn't hold a charge has no value for its levels. A defect that is positive at mid-gap acts as a donor, and one that is negative as an acceptor, while a neutral one may still be a deep trap. There two charges are given where a level lies within 0.1 eV, and a neutral defect's spread carrier counts as given up. The screening length is 2π times the in-plane polarisability. One-electron levels are Kohn–Sham eigenvalues above that method's valence band, aligned by the far atoms with no charge correction. They're among the ten bands on either side of the last filled one, less those that spread over the cell. Without spin or spin–orbit coupling each holds two electrons. HSE06's solid reservoirs have r²SCAN+rVV10's cells, which are scaled to its own minimum unless they hold layers, chains or molecules. In a limit that is rich in one of the host's elements, the monolayer sets the other's, and no further compound is considered. A method in which the monolayer is unstable against its elements has no such limits. Heights count from the bent sheet, and nearest atoms are in Å from the defect's middle, with z along the normal. Moments are Hirshfeld's. A small v is a vacancy.", "notes": ["At the charge +2, r²SCAN+rVV10 didn't hold a further hole at the defect.", "At the charge +1, HSE06 didn't hold a further hole at the defect."], "host_values": {"lattice_constants_Å": {"HSE06": [3.287], "r²SCAN+rVV10": [3.299], "rev-vdW-DF2": [3.304]}, "bonds_in_HSE06_Å": {"W–Se": [2.52]}, "band_gap_eV": {"HSE06": 2.08, "screened hybrid": 2.58, "r²SCAN+rVV10": 1.7, "rev-vdW-DF2": 1.6, "r²SCAN+rVV10 with spin–orbit coupling": 1.41, "G₀W₀ from r²SCAN, on HSE06's structure": 2.35}, "valence_band_from_the_vacuum_eV": {"HSE06": -5.47, "screened hybrid": -5.77, "r²SCAN+rVV10": -5.34, "rev-vdW-DF2": -5.31, "r²SCAN+rVV10 with spin–orbit coupling": -5.09}, "static_screening_length_in_r²SCAN+rVV10_Å": 44.1, "formation_energy_eV_per_formula_unit": {"HSE06": -1.94, "r²SCAN+rVV10": -1.62, "rev-vdW-DF2": -1.48}}, "formation_energy_when_neutral_eV": {"from bcc Nb, N₂ gas, bcc W and solid Se (P3_121)": {"HSE06": 0.45, "r²SCAN+rVV10": -0.07, "rev-vdW-DF2": -0.02}, "on the two limits": "They are lower bounds, since a guest's own compounds with the host's elements may form first, which can raise them by several eV.", "W-rich, with Nb from bcc Nb and N from N₂ gas": {"HSE06": -0.52, "r²SCAN+rVV10": -0.88, "rev-vdW-DF2": -0.76}, "Se-rich, with Nb from bcc Nb and N from N₂ gas": {"HSE06": -1.5, "r²SCAN+rVV10": -1.69, "rev-vdW-DF2": -1.5}}, "energy_to_part_it_into_its_two_neutral_defects_eV": {"HSE06": 0.28, "r²SCAN+rVV10": 0.26, "rev-vdW-DF2": 0.25}, "charge_with_the_Fermi_level_at_mid_gap": {"HSE06": "-1", "screened hybrid": "-1", "r²SCAN+rVV10": "-1", "rev-vdW-DF2": "-1"}, "charges_stable_within_the_gap": {"HSE06": [0, -1, -2], "screened hybrid": [0, -1, -2]}, "charge_transition_levels": [{"transition": "(0/-1)", "from_the_vacuum_eV": {"HSE06": -4.7, "screened hybrid": -4.71, "r²SCAN+rVV10": -4.66, "rev-vdW-DF2": -4.65, "r²SCAN+rVV10 with spin–orbit coupling": -4.62}, "above_the_valence_band_eV": {"HSE06": 0.77, "screened hybrid": 1.06, "r²SCAN+rVV10": 0.69, "rev-vdW-DF2": 0.67, "r²SCAN+rVV10 with spin–orbit coupling": 0.46}, "below_the_conduction_band_eV": {"HSE06": 1.3, "screened hybrid": 1.52, "r²SCAN+rVV10": 1.01, "rev-vdW-DF2": 0.93, "r²SCAN+rVV10 with spin–orbit coupling": 0.95}}, {"transition": "(-1/-2)", "from_the_vacuum_eV": {"HSE06": -3.69, "screened hybrid": -3.7, "r²SCAN+rVV10": -3.68, "rev-vdW-DF2": -3.71, "r²SCAN+rVV10 with spin–orbit coupling": -3.66}, "above_the_valence_band_eV": {"HSE06": 1.79, "screened hybrid": 2.07, "r²SCAN+rVV10": 1.66, "rev-vdW-DF2": 1.6, "r²SCAN+rVV10 with spin–orbit coupling": 1.42}, "below_the_conduction_band_eV": {"HSE06": 0.29, "screened hybrid": 0.51, "r²SCAN+rVV10": 0.04, "rev-vdW-DF2": 0.0, "r²SCAN+rVV10 with spin–orbit coupling": -0.01}}], "agreement_of_the_methods": "HSE06, r²SCAN+rVV10 and rev-vdW-DF2 disagree on the sign of the formation energy from the elements, and span 0.52 eV, or 116% of the largest. HSE06, screened hybrid, r²SCAN+rVV10 and rev-vdW-DF2 agree on its charge at mid-gap. From the vacuum, the 4 functionals' (0/-1) levels span 0.06 eV, or 3% of HSE06's gap. From the vacuum, the 4 functionals' (-1/-2) levels span 0.03 eV, or 1% of HSE06's gap.", "states": [{"charge": 0, "method": "HSE06", "net_spin_μB": 0, "structure": "One Nb lies 0.13 Å sideways from a site of W, with 1 N at 2.00 Å, 5 Se at 2.59 (×4) and 2.64 Å and 6 W at 3.10 (×2), 3.32 (×2) and 3.41 (×2) Å. One N lies 0.82 Å inwards from a site of Se, with 2 W at 1.98 Å and 1 Nb at 2.00 Å. The two sites are 2.52 Å apart. The Nb and the N are 2.00 Å apart.", "Bader_charges_e": ["Nb +1.67", "N -1.31"], "one_electron_levels_in_the_gap_eV": {"HSE06": ["0.61: empty, 41% on W, 36% on Se, 13% on N, 9% on Nb"], "r²SCAN+rVV10 with spin–orbit coupling": ["0.15 (×2): empty"]}, "nearest_atoms": ["Nb 0.00 -0.91 -0.08", "N 0.00 0.91 0.76", "W 1.53 1.80 -0.12", "W -1.53 1.80 -0.13", "Se 1.66 -1.95 1.61", "Se -1.66 -1.95 1.61", "Se 1.69 -2.01 -1.70", "Se -1.69 -2.01 -1.70", "Se 0.00 0.92 -1.99", "Se 3.19 0.87 1.59", "Se -3.19 0.87 1.58", "Se -1.61 3.67 1.58", "Se 1.61 3.68 1.58", "W 1.66 -3.88 -0.02", "W -1.66 -3.88 -0.02", "W 3.32 -1.04 -0.04", "W -3.32 -1.04 -0.04", "W 0.00 4.68 -0.07"], "next_states_found": [{"higher_by_eV": {"HSE06": 0.22}, "net_spin_μB": 2, "structure": "One Nb lies 0.16 Å sideways from a site of W, with 1 N at 2.02 Å, 5 Se at 2.59 (×4) and 2.61 Å and 6 W at 3.06 (×2), 3.31 (×2) and 3.47 (×2) Å. One N lies 0.75 Å inwards and 0.06 Å sideways from a site of Se, with 2 W at 1.99 Å and 1 Nb at 2.02 Å. The two sites are 2.52 Å apart. The Nb and the N are 2.02 Å apart."}]}, {"charge": -1, "method": "HSE06", "net_spin_μB": 1, "structure": "One Nb lies 0.13 Å sideways from a site of W, with 1 N at 2.03 Å, 5 Se at 2.58 (×4) and 2.62 Å and 6 W at 3.09 (×2), 3.30 (×2) and 3.40 (×2) Å. One N lies 0.77 Å inwards and 0.05 Å sideways from a site of Se, with 2 W at 1.99 Å and 1 Nb at 2.03 Å. The two sites are 2.52 Å apart. The Nb and the N are 2.03 Å apart.", "largest_moments_μB": ["N 0.25", "W 0.07", "W 0.07", "Nb 0.07", "W 0.06", "W 0.06"], "Bader_charges_e": ["Nb +1.65", "N -1.31"], "one_electron_levels_in_the_gap_eV": {"HSE06": ["0.26: up, filled, 44% on W, 35% on Se, 12% on N, 10% on Nb", "0.93: down, empty, 39% on W, 37% on Se, 17% on N, 7% on Nb"], "r²SCAN+rVV10 with spin–orbit coupling": ["0.11: filled", "0.41: empty"]}, "charge_correction_eV": 0.76, "nearest_atoms": ["Nb 0.00 -0.91 -0.10", "N 0.00 0.91 0.81", "W -1.52 1.78 -0.13", "W 1.52 1.78 -0.13", "Se 1.64 -1.95 1.61", "Se -1.64 -1.95 1.61", "Se 1.68 -2.01 -1.72", "Se -1.68 -2.01 -1.72", "Se 0.00 0.91 -1.99", "Se -3.19 0.87 1.58", "Se 3.19 0.87 1.58", "Se -1.60 3.65 1.59", "Se 1.61 3.65 1.59", "W 1.65 -3.88 -0.02", "W -1.65 -3.88 -0.02", "W 3.30 -1.04 -0.05", "W -3.30 -1.04 -0.05", "W 0.00 4.67 -0.07"]}, {"charge": -2, "method": "HSE06", "net_spin_μB": 0, "structure": "One Nb lies 0.05 Å along the normal and 0.14 Å sideways from a site of W, with 1 N at 2.05 Å, 5 Se at 2.57 (×2) and 2.59 (×3) Å and 6 W at 3.05 (×2), 3.28 (×2) and 3.42 (×2) Å. One N lies 0.73 Å inwards and 0.05 Å sideways from a site of Se, with 2 W at 1.98 Å and 1 Nb at 2.05 Å. The two sites are 2.52 Å apart. The Nb and the N are 2.04 Å apart.", "Bader_charges_e": ["Nb +1.65", "N -1.36"], "one_electron_levels_in_the_gap_eV": {"HSE06": ["0.19: filled, 66% on W, 29% on Se, 5% on Nb", "0.58: filled, 42% on W, 36% on Se, 15% on N, 8% on Nb"], "r²SCAN+rVV10 with spin–orbit coupling": ["0.38 (×2): filled"]}, "charge_correction_eV": 3.04, "nearest_atoms": ["Nb 0.00 -0.90 -0.12", "N 0.00 0.90 0.85", "W 1.51 1.75 -0.12", "W -1.51 1.75 -0.12", "Se 1.62 -1.95 1.62", "Se -1.62 -1.95 1.62", "Se -1.66 -2.02 -1.73", "Se 1.66 -2.02 -1.73", "Se 0.00 0.89 -2.00", "Se 3.18 0.87 1.58", "Se -3.18 0.87 1.58", "Se -1.61 3.63 1.59", "Se 1.61 3.63 1.59", "W 3.28 -1.05 -0.06", "W -3.28 -1.05 -0.05", "W 1.64 -3.90 -0.03", "W -1.64 -3.90 -0.03", "W 0.00 4.64 -0.06"]}], "run_times": ["r²SCAN+rVV10 single point in our DFT code (48 atoms): 18 s on 4 vCPUs (AMD EPYC).", "r²SCAN+rVV10 rough relaxations of the search, up to eight in turn, in our DFT code, 14 runs (48 atoms): 94 to 6,894 s each on 4 vCPUs (AMD EPYC, Intel Xeon).", "relaxations with a learned potential, and not DFT (48 atoms): 10 s on one shared H100.", "relaxations with the learned potential PET-MAD, and not DFT (48 atoms): 74 s on 16 vCPUs (Intel Xeon).", "r²SCAN+rVV10 single point in our DFT code, 5 runs (108 atoms): 47 to 130 s each on 16 vCPUs (AMD EPYC, Intel Xeon).", "r²SCAN+rVV10 relaxation in our DFT code, 6 runs (108 atoms): 95 to 518 s each on 16 vCPUs (AMD EPYC, Intel Xeon).", "HSE06 single point in our DFT code (108 atoms): 17 s on one H200.", "HSE06 relaxation in our DFT code, 6 runs (108 atoms): 16 to 34 s each on one H100.", "HSE06 search for a lower electronic state in our DFT code, 3 runs (108 atoms): 59 to 81 s each on one H100.", "r²SCAN+rVV10 search for a lower electronic state in our DFT code, 3 runs (108 atoms): 309 to 1,004 s each on 16 vCPUs (AMD EPYC, Intel Xeon).", "screened hybrid single point in our DFT code (108 atoms): 36 s on one H200.", "screened hybrid single point with a search for a lower electronic state in our DFT code, 3 runs (108 atoms): 58 to 130 s each on one H100.", "rev-vdW-DF2 single point in our DFT code (108 atoms): 42 s on 16 vCPUs (AMD EPYC).", "rev-vdW-DF2 relaxation with a search for a lower electronic state in our DFT code, 3 runs (108 atoms): 73 to 248 s each on 16 vCPUs (AMD EPYC, Intel Xeon).", "r²SCAN+rVV10 spin–orbit single point in our DFT code (108 atoms): 15 s on one H200.", "r²SCAN+rVV10 spin–orbit single point with a search for a lower electronic state in our DFT code, 3 runs (108 atoms): 24 to 43 s each on one H100."]}